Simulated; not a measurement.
{"property": "core-level binding energies and their shifts (XPS)", "surface": "dried amorphous SiO₂, with strained, exposed Si and 1.4 free OH per nm²", "species": "acetone (acetone), after a reaction on the surface. Its O is bonded to 1 Si of the surface; 1 of its C is bonded to 1 O of the surface. It has gone into one of the slab's bonds. Within the slab 1 Si–O bond opened.", "structure_from": "r²SCAN+rVV10 in our DFT code relaxed it, after a search with a learned potential. That search was for the whole adsorbate and met this product on the way, so other products may lie lower, and the barrier to it wasn't calculated.", "series": ["Core levels of the products of the adsorption of aldehydes and ketones on dried amorphous SiO₂, with strained, exposed Si and 1.4 free OH per nm², changing the groups on the carbonyl", "Core levels of the products of the adsorption of acetone on amorphous SiO₂, changing how the surface is ended"], "slab": "The slab was cut from a glass that the learned potential PET-MAD-S 1.6 quenched from the melt, and that r²SCAN+rVV10 relaxed to zero stress. Its lower part is held, and the cut bonds there are capped with H or OH. That potential chose which silanols to condense, and annealed the top, and r²SCAN+rVV10 then chose among several forms. Here its cell has 59 O, 29 Si, 14 H and 3 C in all, on 1.45 nm², which makes 0.69 of the added species per nm². This is one patch of 1.5 nm² of one glass, whose sites differ from each other and from other patches'. It has strained small rings, and hollows about 5 Å deep. Its two silanols are a vicinal pair, with no hydrogen bond. One top Si is strongly flattened, and may be unusually reactive. The clean face is metastable, as a rearranged form of a slab of 95 atoms lies about 2.4 eV lower in r²SCAN+rVV10.", "definition": "A binding energy is the energy that takes one electron out of that atom's core shell, with the other electrons relaxed and the nuclei held, as in the main line of an X-ray photoelectron spectrum (XPS). It counts from the clean face's vacuum level, with the substrate's own lines held where they are on the clean face, as spectra are aligned in practice. A measured spectrum counts from the sample's Fermi level, and so lies several eV lower, so it's the distances between the lines here, the substrate's included, that compare with one. A shift is this line less the other, so that a positive one is a higher binding energy. Its initial-state part is the change in the depth of the shell's Kohn–Sham level without a hole, and its final-state part is the rest, which is negative where the hole is better screened. Satellites, multiplets and vibrations are left out.", "method": "Plane-wave PAW DFT in VASP 6.6.1, in r²SCAN, HSE06 and PBEsol, all on that one structure, with a cutoff of 450 eV, real-space projectors, Gaussian smearing of 0.05 eV, the Γ point, and the Coulomb kernel cut off across the vacuum. The PAW files are O, Si_GW, H and C. Each energy is the difference of two self-consistent total energies, with and without the hole (ΔSCF). The hole is spherical and has no spin, and the rest of the core is frozen. The runs have no spin. The electron leaves the slab. Our own classical correction turns the thin slab, with a hole in every cell, into a thick solid with one hole. It treats the hole as a charge in a layered dielectric (after Komsa and Pasquarello, Phys. Rev. Lett. 110, 095505, 2013), whose permittivity is the slab's own answer to a field in r²SCAN. With a hole the bands' fillings are held, with few or no empty bands, so VASP's warnings of too few bands and of their order are expected. The energy is minimised until a step gains under 3 meV, or for at most 16 steps (twice, if those still gain over 30), in PBEsol from the ground state's orbitals, and then in each other functional from the last one's. That aims at the state which grows out of the ground state, though where the hole pulls an empty level down, electrons can drift into it. Charges are Bader's, from critic2, and count the hole's own. They're only a rough guide to a shift, since a hole makes its atom's basin swell, and the border between two atoms of one element moves easily. So a species' gain of Bader electrons overstates what the hole draws from the slab, most of all where its atom is bonded to the surface. A bond here is a distance within about 0.4 Å of the sum of two covalent radii.", "scale": "The calculation gives only differences, so each functional is made to match one measured line of each element, which no shift depends on: O 1s at 539.9 eV in H2O gas (as given by Ozaki et al., 2016); C 1s at 290.84 eV in CH4 gas (as given by Wang and Chong, 2025); Si 2p3/2 at 107.1 eV in SiH4 gas (our estimate from the 107.3 eV that Ozaki et al., 2016 give for Si 2p, which we take for the doublet's centre).", "known_errors": "Our lab check was on OH, water and small molecules on oxides, half of them on TiO₂. r²SCAN missed 14 measured shifts between two lines of one element in one sample by 0.30 eV on average, or 11% of their mean size (HSE06 by 0.31 eV and PBEsol by 0.29 eV), and by 1.1 at most, and had the right sign in 14 of the 14 of 0.2 eV or more. It missed 4 distances between lines of unlike elements by 0.34 eV on average, or 0.16% (HSE06 by 0.26 eV and PBEsol by 0.53 eV), and by 0.5 at most. That met our own marks. It had no case like this one, with such a species on this sort of substrate, so these values' errors may be larger. On the molecules by which we chose the PAW files, r²SCAN's shifts differed on average from those of all-electron PySCF, whose whole core relaxes, by 0.03 eV for O (2%; 8 molecules; 0.05 eV in the final-state part alone), 0.05 eV for C (1%; 10 molecules; 0.03 eV in the final-state part alone) and 0.18 eV for Si (7%; 6 molecules; 0.11 eV in the final-state part alone). In tests on a few insulators and semiconductors, a line moved by 0.03 eV on average and 0.16 at most with the holes twice as far apart, at the same coverage (21 holes, in PBEsol); by 0.03 eV on average and 0.10 at most with a thicker slab (9 holes, in PBEsol); by 0.01 eV on average and 0.08 at most with a finer k-mesh (15 holes, in PBEsol); by 0.03 eV on average and 0.13 at most with a cutoff of 600 eV and exact projectors (9 holes, in r²SCAN). Between our thin slabs of one compound, the distance of the substrate's own lines from each other varies by up to about 0.4 eV (0.7 in SrTiO₃). No shift of a surface species from a free molecule was checked against measurements, and such a one also has the error of the face's vacuum level. The lines are for this coverage, and include the field of the species in the other cells. In three PBEsol tests outside metals, a quarter of the coverage moved a line by 0.14 to 0.37 eV, or 14 to 27% of the species' change to the vacuum level. A line also depends on its structure: bonds 0.02 Å shorter moved one molecule's Hf 4f by 0.22 eV.", "substrate": {"about": "Its own lines are of a hole on one atom near the clean slab's middle, which is only 5 Å under its outermost atoms, moved by their initial-state shifts to the mean of that element's atoms there.", "binding_energy_eV": {"Si 2p3/2": {"r²SCAN": 108.81, "HSE06": 108.85, "PBEsol": 108.57}, "O 1s": {"r²SCAN": 538.17, "HSE06": 538.16, "PBEsol": 538.18}}, "standard_deviation_of_those_atoms'_levels_in_r²SCAN_eV": {"Si": 0.18, "O": 0.16}, "electronic_permittivity_in_the_slab's_middle_in_r²SCAN": 2.3, "change_of_the_vacuum_level_from_the_clean_face's_in_r²SCAN_eV": -0.35}, "lines": [{"line": "O 1s", "atom": "O1", "which_is": "O in C3H6O, bonded to C, and to Si of the surface", "atoms_like_it_with_itself": 1, "bond_lengths_ang": {"C": [1.44], "surface Si": [1.62]}, "height_over_the_clean_face's_outermost_heavy_atom_ang": -1.8, "binding_energy_eV": {"r²SCAN": 537.93, "HSE06": 537.92, "PBEsol": 537.98}, "shifts": [{"from": "the substrate's own line", "eV": {"r²SCAN": -0.24, "HSE06": -0.24, "PBEsol": -0.19}, "initial-state_part_in_r²SCAN_eV": 0.04, "final-state_part_in_r²SCAN_eV": -0.28}, {"from": "free acetone's O bonded to C", "eV": {"r²SCAN": 0.15, "HSE06": 0.12, "PBEsol": 0.1}, "initial-state_part_in_r²SCAN_eV": 1.29, "final-state_part_in_r²SCAN_eV": -1.14}], "in_r²SCAN": {"bader_charge_without_and_with_the_hole_e": [-1.41, -0.8], "species'_gain_of_bader_electrons_with_the_hole": 0.25, "correction_for_the_hole's_images_already_included_eV": 2.17}}, {"line": "C 1s", "atom": "C2", "which_is": "C in C3H6O, bonded to O and 2 C, and to O of the surface", "atoms_like_it_with_itself": 1, "bond_lengths_ang": {"O": [1.44], "C": [1.51, 1.51], "surface O": [1.42]}, "height_over_the_clean_face's_outermost_heavy_atom_ang": -0.4, "binding_energy_eV": {"r²SCAN": 294.1, "HSE06": 294.24, "PBEsol": 294.08}, "shifts": [{"from": "free acetone's C bonded to O and 2 C", "eV": {"r²SCAN": 0.4, "HSE06": 0.4, "PBEsol": 0.38}, "initial-state_part_in_r²SCAN_eV": 1.71, "final-state_part_in_r²SCAN_eV": -1.31}], "in_r²SCAN": {"bader_charge_without_and_with_the_hole_e": [1.02, -0.05], "species'_gain_of_bader_electrons_with_the_hole": 0.61, "correction_for_the_hole's_images_already_included_eV": 2.27}}, {"line": "C 1s", "atom": "C3", "which_is": "C in C3H6O, bonded to 3 H and C", "atoms_like_it_with_itself": 1, "bond_lengths_ang": {"H": [1.09, 1.09, 1.09], "C": [1.51]}, "height_over_the_clean_face's_outermost_heavy_atom_ang": 0.3, "binding_energy_eV": {"r²SCAN": 290.17, "HSE06": 290.19, "PBEsol": 290.15}, "shifts": [{"from": "free acetone's C bonded to 3 H and C", "eV": {"r²SCAN": -0.96, "HSE06": -0.97, "PBEsol": -0.99}, "initial-state_part_in_r²SCAN_eV": -0.07, "final-state_part_in_r²SCAN_eV": -0.89}], "in_r²SCAN": {"bader_charge_without_and_with_the_hole_e": [-0.01, -1.1], "species'_gain_of_bader_electrons_with_the_hole": 0.16, "correction_for_the_hole's_images_already_included_eV": 2.33}}, {"line": "C 1s", "atom": "C4", "which_is": "C in C3H6O, bonded to 3 H and C", "atoms_like_it_with_itself": 1, "bond_lengths_ang": {"H": [1.09, 1.09, 1.09], "C": [1.51]}, "height_over_the_clean_face's_outermost_heavy_atom_ang": 0.2, "binding_energy_eV": {"r²SCAN": 290.54, "HSE06": 290.57, "PBEsol": 290.51}, "shifts": [{"from": "free acetone's C bonded to 3 H and C", "eV": {"r²SCAN": -0.58, "HSE06": -0.59, "PBEsol": -0.62}, "initial-state_part_in_r²SCAN_eV": 0.34, "final-state_part_in_r²SCAN_eV": -0.92}], "in_r²SCAN": {"bader_charge_without_and_with_the_hole_e": [-0.03, -1.13], "species'_gain_of_bader_electrons_with_the_hole": 0.16, "correction_for_the_hole's_images_already_included_eV": 2.32}}, {"line": "Si 2p3/2", "atom": "Si5", "which_is": "surface Si bonded to 3 O, and to O of the species", "atoms_like_it_with_itself": 1, "bond_lengths_ang": {"O": [1.62, 1.62, 1.63], "species O": [1.62]}, "height_over_the_clean_face's_outermost_heavy_atom_ang": -3.0, "binding_energy_eV": {"r²SCAN": 108.77, "HSE06": 108.83, "PBEsol": 108.54}, "shifts": [{"from": "the substrate's own line", "eV": {"r²SCAN": -0.04, "HSE06": -0.03, "PBEsol": -0.03}, "initial-state_part_in_r²SCAN_eV": -0.04, "final-state_part_in_r²SCAN_eV": 0.0}], "in_r²SCAN": {"bader_charge_without_and_with_the_hole_e": [3.23, 3.48], "correction_for_the_hole's_images_already_included_eV": 2.09}}, {"line": "O 1s", "atom": "O6", "which_is": "surface O bonded to Si, and to C of the species", "atoms_like_it_with_itself": 1, "bond_lengths_ang": {"Si": [1.61], "species C": [1.42]}, "height_over_the_clean_face's_outermost_heavy_atom_ang": -0.2, "binding_energy_eV": {"r²SCAN": 537.95, "HSE06": 537.96, "PBEsol": 538.02}, "shifts": [{"from": "the substrate's own line", "eV": {"r²SCAN": -0.22, "HSE06": -0.19, "PBEsol": -0.15}, "initial-state_part_in_r²SCAN_eV": -0.19, "final-state_part_in_r²SCAN_eV": -0.03}], "in_r²SCAN": {"bader_charge_without_and_with_the_hole_e": [-1.39, -0.78], "correction_for_the_hole's_images_already_included_eV": 2.25}}], "agreement_of_the_functionals": {"shifts_whose_sign_they_agree_on": 5, "shifts_whose_sign_they_disagree_on": 0, "other_shifts_within_0.1_eV_of_zero_in_one_or_more": 2, "their_mean_span": "0.04 eV, or 10% of the shifts' mean size"}, "clean_face's_top_atoms'_binding_energies_in_r²SCAN_eV": ["O bonded to H and Si, 0.3 Å deep: 538.64", "Si bonded to 4 O, 1.1 Å deep: 109.34", "O bonded to 2 Si, 1.6 Å deep: 537.91"], "structure": {"about": "In Å, with z along the outward normal. The atoms with lines are numbered, and the rest of the species and the slab's nearest atoms follow.", "cell_ang": [[12.048, 0.0, 0.0], [-0.184, 12.041, 0.0], [0.0, 0.0, 22.0]], "atoms": ["O1 0.00 0.00 0.00", "C2 -0.01 0.30 1.40", "C3 -0.85 -0.75 2.09", "C4 1.39 0.44 1.97", "Si5 1.01 -0.18 -1.26", "O6 -0.64 1.57 1.59", "H -0.37 -1.72 2.03", "H -0.97 -0.48 3.14", "H -1.83 -0.80 1.62", "H 1.31 0.88 2.97", "H 1.99 1.11 1.36", "H 1.88 -0.52 2.07", "Si -1.61 2.25 0.50", "O 0.10 -0.59 -2.54", "O 1.83 1.17 -1.62", "O 2.11 -1.35 -0.99", "O 1.57 -2.80 1.10", "O -0.63 2.72 -0.72", "O 4.02 -1.16 0.75", "O -2.97 1.31 0.35", "Si 2.83 -2.19 0.20", "O -2.20 3.67 1.02", "O -0.80 -4.48 0.96", "O -3.13 -3.52 1.36", "Si -1.41 -1.06 -2.87", "Si 3.34 1.66 -1.95", "Si 0.81 -4.26 0.79", "O -2.46 -0.14 -2.03", "O 4.31 0.98 -0.85", "H -4.09 -3.53 1.39", "O -0.39 2.42 -3.25"]}, "run_times": ["the ground state of a slab in VASP, in PBEsol and then r²SCAN and then HSE06, with its answer to a field (105 atoms): 1,209 s on 16 vCPUs (AMD EPYC).", "a core hole of a slab in VASP, in PBEsol and then r²SCAN and then HSE06, 6 runs (105 atoms): 387 to 581 s each on 16 vCPUs (AMD EPYC)."]}